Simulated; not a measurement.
{"series": "A molecule breaks one of a surface atom's bonds (the proton's relay: none; the surface: Si(100)-(2×1), with one F on each dimer atom; the site: 1; the bond: to *Si (a back bond); the atom's end groups: F₂; the atom's bonds to the solid: 2; the earlier steps: 1 × F₂; the reacting element: Ge)", "what_changes": "the etchant", "about": "These values are gathered from the members' own records, and the series may have further members that aren't given here. A pair of members is compared in the methods that have both. The methods disagree on it if two put it in opposite orders, each by more than any stated margin, and it's otherwise too close to tell if one is within that margin. Signs are counted likewise. A percentage is null where the mean size is within the margin. Agreement between methods doesn't show that they're right.", "quantities": [{"quantity": "the reaction energy, in eV", "methods_and_checks": [{"for": ["F₂"], "about": "Plane-wave PAW DFT on slabs in the DFT code, with no zero-point terms. A learned potential proposed the structures, r²SCAN+rVV10 converged them, and any other method is a single point on those. Where 17 saddles from the same search were set against experiments, mostly for small molecules on silicon and metals, r²SCAN+rVV10's energy from the gas was off by 0.38 eV on average (70% of their mean size), and too low in 16. Against seven measured activation energies of eliminations from silanes, halodisilanes and germanes in the gas, r²SCAN+rVV10 with zero-point terms was off by 0.18 eV on average (8%), and missed our mark on the changes between like reactions (0.28 eV off, or about 100% of their mean size). On those molecules ωB97M-V (7%) and CCSD(T) (5%) met our marks. The highest step of one atom's removal didn't predict the measured activation energies of eight whole etches of Si and SiO₂, and missed our mark. Three of those, all by halogens or their atoms, had a stage for which no path to a stable product was found, and the other five were off by 0.8 eV on average (about 80%). RPBE has no dispersion term, so can put a state that dispersion binds, as it does a large adsorbed molecule, far too high. The methods' agreement is therefore also counted without it."}, {"for": ["HF"], "about": "Plane-wave PAW DFT on slabs in the DFT code, with no zero-point terms. A learned potential proposed the structures, r²SCAN+rVV10 converged them, and any other method is a single point on those. Where 17 saddles from the same search were set against experiments, mostly for small molecules on silicon and metals, r²SCAN+rVV10's energy from the gas was off by 0.38 eV on average (70% of their mean size), and too low in 16. Against seven measured activation energies of eliminations from silanes, halodisilanes and germanes in the gas, r²SCAN+rVV10 with zero-point terms was off by 0.18 eV on average (8%), and missed our mark on the changes between like reactions (0.28 eV off, or about 100% of their mean size). On those molecules ωB97M-V (7%) and CCSD(T) (5%) met our marks. The highest step of one atom's removal didn't predict the measured activation energies of eight whole etches of Si and SiO₂, and missed our mark. Three of those, all by halogens or their atoms, had a stage for which no path to a stable product was found, and the other five were off by 0.8 eV on average (about 80%). RPBE has no dispersion term, so can put a state that dispersion binds, as it does a large adsorbed molecule, far too high. The methods' agreement is therefore also counted without it. A value “on a cluster” is a hybrid's on the slab, corrected to the named method on a cluster that is cut from it, and so isn't independent of that hybrid's."}], "members": [{"member": "F₂", "note": "Its own record lists a doubt. A search for the etchant's first reaction there has a record of its own. It's to the lowest product found.", "r²SCAN+rVV10": -6.89, "HSE06-D3(BJ)": -6.56, "rev-vdW-DF2": -6.46, "RPBE": -5.81, "ωB97M-V": -6.95}, {"member": "HF", "r²SCAN+rVV10": -0.31, "CCSD(T) on a cluster": -0.22, "HSE06-D3(BJ)": -0.06, "rev-vdW-DF2": -0.17, "RPBE": 0.18, "ωB97M-V": -0.3}], "agreement": {"margin": 0.03, "all methods but RPBE and CCSD(T) on a cluster": {"on_each_member's_sign": {"agree": 2, "disagree": 0}, "on_each_pair's_order": {"agree": 1, "disagree": 0}}, "all methods": {"on_each_member's_sign": {"agree": 1, "disagree": 1}, "on_each_pair's_order": {"agree": 1, "disagree": 0}}, "HSE06-D3(BJ) against r²SCAN+rVV10": {"on_each_member's_sign": {"agree": 2, "disagree": 0}, "on_each_pair's_order": {"agree": 1, "disagree": 0}, "mean_difference": 0.29, "mean_absolute_difference_as_percent_of_the_mean_size": 8.1, "mean_absolute_difference_in_changes_between_members_as_percent_of_their_mean_size": 1.2}, "rev-vdW-DF2 against r²SCAN+rVV10": {"on_each_member's_sign": {"agree": 2, "disagree": 0}, "on_each_pair's_order": {"agree": 1, "disagree": 0}, "mean_difference": 0.285, "mean_absolute_difference_as_percent_of_the_mean_size": 7.9, "mean_absolute_difference_in_changes_between_members_as_percent_of_their_mean_size": 4.4}, "ωB97M-V against r²SCAN+rVV10": {"on_each_member's_sign": {"agree": 2, "disagree": 0}, "on_each_pair's_order": {"agree": 1, "disagree": 0}, "mean_difference": -0.025, "mean_absolute_difference_as_percent_of_the_mean_size": 1.0, "mean_absolute_difference_in_changes_between_members_as_percent_of_their_mean_size": 1.1}, "RPBE against r²SCAN+rVV10": {"on_each_member's_sign": {"agree": 1, "disagree": 1}, "on_each_pair's_order": {"agree": 1, "disagree": 0}, "mean_difference": 0.785, "mean_absolute_difference_as_percent_of_the_mean_size": 21.8, "mean_absolute_difference_in_changes_between_members_as_percent_of_their_mean_size": 9.0}}}]}